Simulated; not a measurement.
{"formula": "Na3ZnH5", "space_group": "I4/mcm", "property": "refractive index and optical absorption", "method": {"name": "r²SCAN by independent particles, moved to HSE06's gap, without excitons, local fields, phonons or spin–orbit coupling", "program": "dft", "known_error": "In our tests on 54 crystals with direct gaps over 1.2 eV, it missed the refractive index measured below the gap by 3% on average, while Abbe numbers were about a quarter too high, and absorption near the edge was often only half the measured."}, "notes": ["Coordinates of k are in the reciprocal axes of the conventional cell.", "The remaining notes are on the crystal's structure and ground state.", "The gap in r²SCAN is typically 20 to 30% too narrow, by our tests."], "structure": {"cell": {"a": 6.613, "c": 10.088}, "sites": [["Na", "4a", 0, 0, 0.25], ["Na", "8h", 0.1811, 0.6811, 0], ["Zn", "4b", 0, 0.5, 0.25], ["H", "4c", 0, 0, 0], ["H", "16l", 0.1375, 0.6375, 0.3473]], "relaxed_in": "r²SCAN", "starting_structure": "a calculated one from the Alexandria database"}, "values": {"refractive_index_at_long_wavelengths": 1.77, "electronic_permittivity": 3.12, "refractive_index_at_589_nm": 1.82, "refractive_index_at_589_nm_by_polarisation": {"across c": 1.81, "along c": 1.83}, "birefringence_at_long_wavelengths": 0.016, "birefringence_at_589_nm": 0.017, "abbe_number": 21, "onset_of_direct_absorption_at_1_per_μm_eV": 5.08, "onset_above_band_gap_eV": 0.63, "onset_of_direct_absorption_at_10_per_μm_eV": 5.23, "direct_absorption_at_589_nm_per_μm": 0, "efficiency_of_an_ideal_solar_cell_0.5_μm_thick_by_direct_absorption_percent": 0.0}, "ground_state": {"method": "r²SCAN", "program": "dft", "energy_above_hull_meV_per_atom": 8, "magnetic_order": "none"}, "notes_on_the_results": {"notes": ["Every transition is moved up by 0.55 eV, which makes the least direct gap 5.03 eV, as in HSE06. The band gap in HSE06 is 4.45 eV, and without phonons nothing is absorbed between the two.", "The transition across r²SCAN's least direct gap, at a point near k = (0.35, 0, 0), is weak: its Kane energy 2|p|²/m is 0.01 eV, as a mean over polarisations (0.02 across c and 0.00 along c). The first transition at that point whose mean Kane energy is 1 eV or more lies 0.98 eV higher.", "Some polarisation reaches 1 per μm at 5.06 eV, and at 5.20 eV all of them do, a spread of 0.13 eV. By axis, it is first reached at 5.06 eV across c and 5.20 eV along c.", "Up to 12 eV, the mean ε₂, smoothed by 0.1 eV, has a peak of 8.4 at 6.6 eV.", "The onsets share the error of HSE06's gap. In our tests on crystals other than halides to which it gave 4 to 6 eV, HSE06 missed 14 measured band gaps by 0.4 eV on average, nearly always too narrow, and 28 edges of absorption by as much, either way."]}, "run_times": {"this_property": ["HSE06 single point with band energies (18 atoms, 3×3×3 k-mesh, bands at 7 k-points): 8 s on 16 vCPUs (AMD EPYC).", "r²SCAN single point with independent-particle optics (18 atoms, 75 k-points, 94 bands, k·p interpolation between the k-points): 22 s on 4 vCPUs (AMD EPYC).", "r²SCAN single point with independent-particle optics (18 atoms, 75 k-points, 1 k-point for the optics, 30 empty bands): 7 s on 4 vCPUs (AMD EPYC).", "Together these used 4.1 vCPU-minutes."]}}